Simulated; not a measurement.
{"formula": "KEuHgSb", "space_group": "F-43m", "property": "magnetic ground state among collinear orders", "method": {"name": "r²SCAN+rVV10", "program": "dft", "known_error": "On compounds whose moments are Eu's in our tests, it told rightly whether a magnet has a net moment or is an antiferromagnet in 40 of 65, gave a net moment to 25 of the 51 antiferromagnets, and gave moments to all 6 that have no magnetic order. Its competing phases and elements may have used any of our builds. Put on one zero, their energies agreed within 0.13 meV per atom in nine of ten, but about one magnetic run in fifty ended in another state."}, "notes": ["The moments are spins alone, and a site's is that within a sphere whose radius is about 0.4 of its atom's shortest bond.", "The values with spin–orbit coupling rest on a further run, with no atom moved and the spins started along c. All the others leave it out.", "r²SCAN can make the volume of a compound of divalent Eu 5% too small.", "r²SCAN puts europium's filled 4f states too high, so the real gap may be much wider than r²SCAN's.", "The ground state's two gaps alone don't show whether spin–orbit coupling has inverted the bands.", "With spin–orbit coupling a gap in r²SCAN+rVV10 is usually too narrow, unless the bands are inverted, so it needn't be nearer the real one than the gap without."], "caution": "Some of these results are doubtful; see the notes after them.", "structure": {"cell": {"a": 7.917}, "sites": [["K", "4a", 0, 0, 0], ["Eu", "4b", 0.5, 0.5, 0.5], ["Hg", "4c", 0.25, 0.25, 0.25], ["Sb", "4d", 0.75, 0.75, 0.75]], "relaxed_in": "r²SCAN+rVV10", "starting_structure": "a calculated one from the Alexandria database"}, "values": {"magnetic_order": "ferromagnetic", "kind_of_order_is_decided_in_this_method": true, "net_moment_μB_per_formula_unit": 7.0, "magnetisation_T": 0.66, "site_moments_μB": {"Eu": 6.93, "Sb": -0.09}, "with_spin_orbit": {"sizes_of_spin_moments_μB": {"Eu": 6.89}, "net_spin_moment_μB_per_formula_unit": 6.97}, "without_it_on_the_same_k_points": {"sizes_of_spin_moments_μB": {"Eu": 6.93}, "net_spin_moment_μB_per_formula_unit": 7.0}, "list_of_orders": [{"order": "parallel spins", "energy_meV_per_magnetic_atom": 0}, {"order": "spins opposed in 2/3 of the Eu–Eu pairs at 5.60 Å", "energy_meV_per_magnetic_atom": 3.7}, {"order": "spins opposed in 7/12 of the Eu–Eu pairs at 5.60 Å", "energy_meV_per_magnetic_atom": 4.6}, {"order": "spins opposed in half of the Eu–Eu pairs at 5.60 Å", "energy_meV_per_magnetic_atom": 4.8}]}, "ground_state": {"method": "r²SCAN+rVV10", "program": "dft", "energy_above_hull_meV_per_atom": 48}, "notes_on_the_results": {"notes": ["By their coarse meshes of k-points, the list's energies can be several meV off.", "This is the lowest state found from four collinear starts. The list's distances and energies, per Eu, are from rougher runs with fewer k-points, on the structure relaxed from parallel spins. With the full k-points, and relaxed only where that promised a gain, the best other state lies 3.7 meV per Eu higher."]}}